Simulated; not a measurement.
{"material": "amorphous SiO₂/largely crystalline HfO₂ with an oxide layer of 75% P and 25% Pa", "family": "dipole layers between amorphous silica and largely crystalline hafnia", "design": {"dopant": "P", "codopant": "Pa", "share": 25}, "added_cations_1e14_per_cm2": {"P": 5.44, "Pa": 1.81}, "method": "Learned potentials made this structure. NEP89 quenched the two films, and PET-MAD relaxed them, and then, with every mass set to 25 u, melted the middle of the stack at 5000 K, held it at 3200 K for 4.5 ps, cooled it to 1400 K in 9 ps and then to 100 K, and relaxed it. r²SCAN at 500 eV (PAW, Γ point, dipole correction) then relaxed it for up to 12 steps, towards 0.12 eV/Å. Atoms tagged 0 stayed where the potentials put them, and those tagged 2 moved as one body. The undoped stacks' and crystalline oxides' values were calculated beforehand in the DFT code, with the same PAW files. A threshold shift is the vacuum step of a blank, which is the same stack with a layer of HfO₂, less this stack's. In trials with P alone, no chain of bonds joined the silica to the hafnia in 3 of 16 cells. The shift of such a cell is that of two separate faces with the oxide between them, and not of a bonded gate stack.", "check_against_measurements": "This method missed its check: for six elements, differences between mean shifts were 0.32 V off, where 0.25 was allowed and predicting no change gives 0.44. That supports a large change's direction, and not its size. The other quantities are unchecked. No measured shift was compared for P. No measured shift was compared for Pa.", "limits": "There is no silicon channel, gate metal or fixed charge, and the layer was put at the interface by hand. The potentials have no explicit long-range electrostatics. PET-MAD's energies favour large dipoles more than r²SCAN's do, so it probably exaggerates differences between layers. The slab's free faces can set its gap. The melt's height is fixed by an assumed volume for each oxide, which the added thickness mostly repeats.", "note": "This is one small glass. Its step scatters from glass to glass by 0.6 to 1.2 V, depending on the layer, so only the mean of many is a prediction. A state's shares are as the DFT code divides it among the atoms, and another division would give other shares.", "zero_of_the_shifts": "The blank only adds HfO₂ to HfO₂, which should shift nothing, yet its vacuum step lies 0.26 ± 0.05 V from that of the stack with no layer, for an unknown cause. So the zero of these shifts is unsure by about that much, and those from the blank were mostly more negative than the measured ones.", "threshold_shift_of_all_cells_V": {"mean": -0.594, "standard_error": 0.094, "cells": 126, "mean_from_the_stack_with_no_layer": -0.326}, "r2SCAN": {"vacuum_step_hafnia_less_silica_eV": 2.361, "slab_gap_eV": 1.217, "highest_filled_state_shares": {"Si": 0.0, "O": 0.96, "Hf": 0.04, "P": 0.0, "Pa": 0.0}, "lowest_empty_state_shares": {"Si": 0.43, "O": 0.57, "Hf": 0.0, "P": 0.0, "Pa": 0.0}, "threshold_shift_V": -3.962, "largest_force_left_eV_per_angstrom": 1.943, "dopants": {"P": {"effective_coordination_number": 3.94, "oxygen_bond_angstrom": 1.536, "share_of_its_oxygens_on_Si": 0.21, "share_of_its_oxygens_on_Hf": 0.62}, "Pa": {"effective_coordination_number": 4.74, "oxygen_bond_angstrom": 2.146, "share_of_its_oxygens_on_Si": 0.09, "share_of_its_oxygens_on_Hf": 0.45}}, "Si_O_Si_bridges": 43, "oxygens_on_one_Si": 9, "O_O_bonds": 0}, "structure_from_the_learned_potentials": {"cell_angstrom": [10.5, 10.5, 30.0], "elements": "Si Si Si Si O Si O O O O O O O O Si O Si O O O O Si Si O Si O Si Si O Si O Si O O Si O O Si Si O Si O O O Si O Si O O O O O O O O Si O O O Si O O O O O O Si O O O Si O O O O Hf Hf Hf O O Hf O Hf O Hf O O Hf O O Hf Hf O O Hf Hf O O Hf Hf O O O O Hf O O Hf O Hf O O Hf O O O O O O O Hf O O O O Hf Hf O O O O O Hf Hf O O O O O O O O Hf Hf O O O O O O P P O O O O P Pa O O O O O Pa P P O O P O O O", "tags": "1011010101001010100110011001000000101001000111001101111100101101010111101222222221111221111221211111112211122121212122121112112122111222121222221111111111111111111111111111", "positions_angstrom": [[4.912, 10.08, 11.731], [0.029, 0.477, 6.143], [3.927, 2.353, 11.88], [1.802, 2.357, 9.805], [0.359, 4.674, 5.504], [9.17, 2.405, 10.776], [9.82, 3.483, 7.526], [8.143, 1.188, 10.543], [0.684, 6.24, 7.714], [6.48, 9.8, 11.398], [0.181, 1.954, 5.492], [3.672, 9.9, 7.795], [0.05, 7.124, 10.08], [10.15, 7.222, 5.515], [4.169, 3.98, 9.403], [7.643, 7.976, 5.593], [10.027, 6.605, 8.721], [6.54, 6.491, 7.391], [8.519, 3.264, 5.223], [6.127, 0.026, 8.916], [1.864, 8.24, 11.663], [5.299, 6.483, 8.403], [2.772, 0.63, 7.194], [9.782, 0.06, 16.298], [7.248, 10.428, 10.127], [7.267, 3.893, 7.445], [9.726, 9.904, 8.664], [3.769, 6.893, 14.978], [4.418, 3.445, 7.894], [9.18, 8.419, 6.019], [9.658, 9.838, 5.344], [4.358, 3.107, 6.324], [4.987, 6.878, 5.312], [2.139, 1.494, 8.422], [8.656, 3.193, 13.816], [1.559, 10.446, 6.352], [4.269, 8.964, 12.668], [0.732, 6.16, 6.084], [6.57, 6.749, 5.802], [5.218, 8.012, 8.97], [3.713, 6.039, 5.975], [9.44, 8.628, 7.638], [3.912, 6.239, 7.579], [4.722, 3.114, 10.664], [4.768, 9.578, 8.951], [3.752, 3.269, 13.216], [8.556, 4.02, 8.4], [9.779, 0.637, 7.588], [4.775, 1.067, 12.33], [8.003, 7.838, 13.699], [2.232, 6.563, 5.582], [0.187, 2.279, 10.134], [5.104, 5.344, 9.542], [9.738, 8.476, 12.008], [8.406, 3.509, 9.873], [0.449, 8.465, 10.953], [7.074, 5.351, 5.152], [8.817, 5.601, 8.723], [9.145, 2.805, 12.301], [9.993, 3.36, 5.915], [2.704, 7.91, 14.302], [2.507, 1.895, 11.203], [3.708, 4.437, 5.627], [0.433, 9.622, 9.731], [3.584, 1.677, 6.235], [9.958, 2.826, 14.68], [7.146, 3.866, 5.821], [2.506, 3.851, 9.541], [4.061, 9.98, 10.34], [8.415, 9.51, 9.518], [2.678, 8.834, 12.986], [5.812, 2.971, 5.59], [0.776, 5.524, 21.06], [0.738, 6.676, 24.795], [7.741, 6.675, 24.788], [4.241, 0.057, 23.317], [5.99, 2.721, 24.418], [7.74, 0.058, 23.319], [5.99, 4.192, 23.025], [9.493, 6.72, 22.832], [9.49, 2.721, 24.424], [5.935, 2.68, 16.123], [9.157, 2.588, 18.561], [4.112, 9.245, 17.344], [6.612, 7.968, 20.928], [5.992, 6.719, 22.832], [9.491, 4.192, 23.034], [2.325, 4.348, 20.307], [5.368, 4.285, 18.452], [2.433, 10.436, 18.848], [6.013, 9.83, 17.678], [7.741, 5.306, 23.315], [7.736, 3.869, 24.845], [0.789, 0.018, 21.197], [0.741, 5.308, 23.32], [9.401, 5.952, 20.445], [0.48, 2.475, 17.851], [7.627, 5.521, 21.248], [7.096, 6.167, 14.712], [0.664, 3.385, 16.166], [9.225, 4.161, 19.695], [7.544, 2.106, 14.37], [2.487, 1.472, 22.835], [2.489, 9.445, 23.034], [6.102, 1.004, 20.534], [1.304, 2.799, 20.802], [7.721, 8.798, 17.369], [0.738, 0.059, 23.321], [5.992, 1.469, 22.835], [4.535, 2.746, 17.596], [2.487, 6.723, 22.837], [3.503, 1.086, 16.902], [4.24, 5.307, 23.316], [4.109, 4.856, 21.148], [4.242, 6.674, 24.79], [5.726, 1.188, 18.466], [9.49, 9.443, 23.029], [4.241, 3.866, 24.843], [6.021, 9.429, 19.659], [5.991, 9.441, 23.028], [5.906, 4.698, 20.257], [7.607, 10.356, 21.318], [6.704, 2.844, 20.417], [0.74, 1.426, 24.796], [9.047, 6.609, 15.88], [9.498, 9.91, 20.567], [2.49, 2.72, 24.421], [6.62, 0.299, 15.899], [7.739, 9.117, 24.845], [0.737, 9.118, 24.846], [10.334, 9.0, 19.004], [8.932, 6.41, 18.343], [2.399, 1.169, 20.525], [2.489, 7.971, 24.422], [4.241, 9.116, 24.844], [0.741, 3.869, 24.848], [8.562, 7.968, 20.577], [7.741, 1.426, 24.794], [9.36, 4.337, 16.987], [4.24, 1.424, 24.79], [2.49, 4.193, 23.032], [9.49, 1.472, 22.838], [5.991, 7.969, 24.418], [9.489, 7.97, 24.418], [1.698, 1.953, 15.256], [1.114, 7.249, 17.466], [3.343, 2.669, 19.344], [8.169, 2.036, 16.858], [2.31, 5.247, 18.412], [1.398, 5.221, 16.077], [8.609, 5.66, 17.034], [2.026, 6.097, 17.172], [3.36, 6.615, 16.548], [1.971, 10.246, 13.245], [1.8, 9.794, 16.471], [8.222, 4.724, 13.881], [7.078, 1.75, 15.839], [0.559, 0.357, 14.756], [5.877, 6.698, 19.773], [9.006, 10.28, 13.491], [8.909, 0.856, 19.396], [10.339, 8.516, 14.489], [5.678, 4.588, 14.224], [9.77, 8.567, 17.145], [9.189, 8.776, 13.485], [2.926, 10.269, 17.408], [3.749, 3.712, 15.748], [7.129, 5.488, 16.659], [4.22, 4.216, 14.4], [5.339, 7.181, 14.914], [4.238, 0.51, 21.171], [3.409, 5.524, 14.108]]}, "structure_after_r2SCAN": {"cell_angstrom": [10.5, 10.5, 30.0], "elements": "Si Si Si Si O Si O O O O O O O O Si O Si O O O O Si Si O Si O Si Si O Si O Si O O Si O O Si Si O Si O O O Si O Si O O O O O O O O Si O O O Si O O O O O O Si O O O Si O O O O Hf Hf Hf O O Hf O Hf O Hf O O Hf O O Hf Hf O O Hf Hf O O Hf Hf O O O O Hf O O Hf O Hf O O Hf O O O O O O O Hf O O O O Hf Hf O O O O O Hf Hf O O O O O O O O Hf Hf O O O O O O P P O O O O P Pa O O O O O Pa P P O O P O O O", "tags": "1011010101001010100110011001000000101001000111001101111100101101010111101222222221111221111221211111112211122121212122121112112122111222121222221111111111111111111111111111", "positions_angstrom": [[4.86, 10.127, 11.758], [0.029, 0.477, 6.143], [3.946, 2.393, 11.836], [1.803, 2.374, 9.8], [0.359, 4.674, 5.504], [9.178, 2.394, 10.781], [9.82, 3.483, 7.526], [8.136, 1.188, 10.541], [0.684, 6.24, 7.714], [6.423, 9.804, 11.387], [0.181, 1.954, 5.492], [3.672, 9.9, 7.795], [0.072, 7.151, 10.064], [10.15, 7.222, 5.515], [4.162, 3.983, 9.394], [7.643, 7.976, 5.593], [10.038, 6.588, 8.74], [6.54, 6.491, 7.391], [8.519, 3.264, 5.223], [6.114, 0.043, 8.912], [1.849, 8.201, 11.671], [5.299, 6.483, 8.403], [2.772, 0.63, 7.194], [9.517, 0.085, 16.062], [7.228, 10.434, 10.141], [7.267, 3.893, 7.445], [9.726, 9.904, 8.664], [3.791, 7.036, 14.929], [4.418, 3.445, 7.894], [9.18, 8.419, 6.019], [9.658, 9.838, 5.344], [4.358, 3.107, 6.324], [4.987, 6.878, 5.312], [2.139, 1.494, 8.422], [8.669, 3.409, 13.747], [1.559, 10.446, 6.352], [4.127, 9.093, 12.704], [0.732, 6.16, 6.084], [6.57, 6.749, 5.802], [5.208, 8.02, 8.95], [3.713, 6.039, 5.975], [9.44, 8.628, 7.638], [3.912, 6.239, 7.579], [4.75, 3.045, 10.56], [4.763, 9.592, 8.969], [3.84, 3.499, 13.0], [8.556, 4.02, 8.4], [9.779, 0.637, 7.588], [4.78, 1.126, 12.342], [7.907, 7.979, 13.629], [2.232, 6.563, 5.582], [0.188, 2.262, 10.098], [5.098, 5.346, 9.532], [9.671, 8.484, 11.939], [8.43, 3.488, 9.854], [0.439, 8.486, 10.977], [7.074, 5.351, 5.152], [8.817, 5.601, 8.723], [9.19, 2.844, 12.272], [9.993, 3.36, 5.915], [2.667, 8.047, 14.361], [2.527, 1.916, 11.173], [3.708, 4.437, 5.627], [0.424, 9.634, 9.726], [3.584, 1.677, 6.235], [9.996, 3.223, 14.603], [7.146, 3.866, 5.821], [2.499, 3.873, 9.513], [4.043, 10.014, 10.338], [8.385, 9.528, 9.48], [2.523, 8.942, 13.034], [5.812, 2.971, 5.59], [0.459, 5.419, 20.624], [0.345, 6.671, 24.357], [7.349, 6.671, 24.35], [3.848, 0.052, 22.88], [5.597, 2.717, 23.98], [7.348, 0.054, 22.881], [5.598, 4.187, 22.588], [9.1, 6.716, 22.395], [9.097, 2.716, 23.987], [5.774, 2.669, 15.902], [9.579, 2.614, 18.337], [3.944, 9.416, 16.794], [6.254, 7.926, 20.527], [5.599, 6.715, 22.394], [9.098, 4.188, 22.596], [1.936, 4.318, 19.769], [4.888, 4.452, 18.009], [2.293, 10.417, 18.46], [5.907, 9.746, 17.282], [7.348, 5.302, 22.877], [7.344, 3.864, 24.408], [0.453, 0.005, 20.781], [0.348, 5.304, 22.883], [9.054, 5.969, 20.123], [0.622, 2.19, 16.915], [7.207, 5.589, 20.803], [7.109, 6.243, 14.704], [1.155, 3.624, 15.718], [8.84, 4.202, 19.299], [7.612, 2.301, 14.338], [2.094, 1.468, 22.398], [2.097, 9.44, 22.596], [5.682, 1.002, 20.175], [0.669, 2.691, 19.604], [7.564, 8.626, 16.941], [0.346, 0.054, 22.883], [5.6, 1.464, 22.397], [4.417, 2.678, 17.44], [2.094, 6.718, 22.399], [3.176, 1.269, 16.521], [3.848, 5.303, 22.879], [3.655, 4.925, 20.68], [3.849, 6.669, 24.353], [5.482, 1.095, 18.097], [9.097, 9.439, 22.591], [3.848, 3.862, 24.406], [5.777, 9.414, 19.229], [5.598, 9.436, 22.59], [5.475, 4.76, 19.827], [7.272, 10.464, 20.873], [6.083, 2.882, 19.979], [0.347, 1.422, 24.358], [9.082, 6.548, 15.647], [9.142, 9.93, 20.181], [2.098, 2.716, 23.983], [6.79, 0.455, 15.807], [7.346, 9.113, 24.408], [0.344, 9.114, 24.408], [10.079, 9.021, 18.661], [8.996, 6.504, 18.078], [2.04, 1.091, 20.096], [2.096, 7.967, 23.984], [3.848, 9.111, 24.407], [0.348, 3.864, 24.41], [8.207, 7.991, 20.186], [7.348, 1.421, 24.357], [9.801, 4.442, 16.888], [3.847, 1.42, 24.352], [2.098, 4.189, 22.594], [9.097, 1.467, 22.401], [5.598, 7.965, 23.98], [9.097, 7.965, 23.981], [1.678, 2.217, 14.356], [1.114, 7.332, 17.39], [3.17, 2.616, 19.145], [8.088, 2.396, 16.843], [1.915, 4.96, 17.751], [1.269, 5.679, 15.492], [8.804, 5.578, 16.851], [1.871, 6.203, 16.792], [3.348, 6.61, 16.46], [1.656, 10.264, 13.175], [1.556, 9.91, 16.136], [8.1, 4.896, 13.573], [7.094, 1.946, 15.803], [0.345, 0.746, 14.726], [5.45, 6.766, 19.327], [8.952, 10.391, 13.29], [8.824, 0.924, 18.993], [10.224, 8.619, 14.426], [5.638, 4.687, 14.324], [9.668, 8.57, 16.811], [9.111, 8.891, 13.409], [2.747, 10.384, 17.001], [3.45, 3.811, 15.474], [7.34, 5.247, 16.519], [4.173, 4.388, 14.262], [5.363, 7.33, 14.93], [3.847, 0.388, 20.762], [3.488, 5.741, 13.908]]}, "run_times": ["melt and quench of 2 cells with the learned potential PET-MAD, 64 runs (172 atoms): 2,131 to 17,304 s each on 4 vCPUs (AMD EPYC, Intel Xeon).", "r²SCAN relaxation, 128 runs (172 atoms): 285 to 2,963 s each on 16 vCPUs (AMD EPYC, Intel Xeon).", "HSE06 single point, 4 runs (172 atoms): 396 to 627 s each on 16 vCPUs (AMD EPYC)."]}